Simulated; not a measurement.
{"formula": "RbLaPuBr6", "space_group": "P-31c", "property": "magnetic ground state among collinear orders", "method": {"name": "r²SCAN+rVV10", "program": "dft", "known_error": "On compounds of Ce, Yb and the actinides in our tests, it told rightly whether a magnet has a net moment or is an antiferromagnet in 29 of 41, and gave moments to 30 of 43 that have no magnetic order."}, "notes": ["The moments are spins alone, and a site's is that within a sphere whose radius is about 0.4 of its atom's shortest bond.", "The values with spin–orbit coupling rest on a further run, with no atom moved and the spins started along c. All the others leave it out. A small change in an actinide's spin doesn't show that the coupling matters little.", "A partly filled 5f shell has several states in r²SCAN, and a calculation can end in one that is up to 0.1 eV per atom above the lowest, with another gap and another ranking of the magnetic orders.", "The moments on plutonium are the spins alone, without the orbital moment, which opposes the spin and is usually as large or larger. The real moments on plutonium, and their order, may be quite different, or they may vanish. With five 5f electrons plutonium's real moment is about 1 μB at most, and with six it is zero, so a larger spin here doesn't mean a larger real moment.", "r²SCAN puts the filled 5f levels of plutonium too high and the empty ones too low, so the real gap may be much wider than r²SCAN's, as it was by 1.5 to 2 eV in our tests of three dioxides.", "The ground state's two gaps alone don't show whether spin–orbit coupling has inverted the bands.", "With spin–orbit coupling a gap in r²SCAN+rVV10 is usually too narrow, unless the bands are inverted, so it needn't be nearer the real one than the gap without."], "caution": "Some of these results are doubtful; see the notes after them.", "values": {"magnetic_order": "ferromagnetic", "kind_of_order_is_decided_in_this_method": false, "net_moment_μB_per_formula_unit": 6.0, "magnetisation_T": 0.19, "site_moments_μB": {"La": 0.09, "Pu": 5.45}, "with_spin_orbit": {"sizes_of_spin_moments_μB": {"Pu": 5.26}, "net_spin_moment_μB_per_formula_unit": 5.85}, "without_it_on_the_same_k_points": {"sizes_of_spin_moments_μB": {"Pu": 5.45}, "net_spin_moment_μB_per_formula_unit": 6.0}, "list_of_orders": [{"order": "parallel spins", "energy_meV_per_magnetic_atom": 0}, {"order": "spins opposed in none of the Pu–Pu pairs at 7.73 Å and half at 8.25 Å", "energy_meV_per_magnetic_atom": 0.1}, {"order": "spins opposed in none of the Pu–Pu pairs at 7.73 Å and all at 8.25 Å", "energy_meV_per_magnetic_atom": 0.2}, {"order": "spins opposed in 2/3 of the Pu–Pu pairs at 7.73 Å and 1/3 at 8.25 Å", "energy_meV_per_magnetic_atom": 1.7}]}, "structure": {"cell": {"a": 7.729, "c": 13.88}, "sites": [["Rb", "2b", 0, 0, 0], ["La", "2c", "1/3", "2/3", 0.25], ["Pu", "2d", "2/3", "1/3", 0.25], ["Br", "12i", 0.0024, 0.3725, 0.1284]], "relaxed_in": "r²SCAN+rVV10", "starting_structure": "a calculated one from the Alexandria database"}, "ground_state": {"method": "r²SCAN+rVV10", "program": "dft", "energy_above_hull_meV_per_atom": 74}, "notes_on_the_results": {"notes": ["By their coarse meshes of k-points, the list's energies can be several meV off.", "The magnetic order is undecided, since the lowest states are too close to rank with confidence. One of them has opposed spins and no net moment, and the values are for another. The spins lie 7.7 Å or more apart and hardly couple, so they would be paramagnetic at all but the lowest temperatures.", "This is the lowest state found from 11 collinear starts. The list's distances and energies, per Pu, are from rougher runs with fewer k-points, on the structure relaxed from parallel spins. The list leaves out further states, from +1.7 up."]}}